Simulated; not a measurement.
{"formula": "Ta3Ru", "space_group": "Cmcm", "property": "Mössbauer parameters", "of": {"nucleus": "99Ru"}, "method": {"name": "r²SCAN", "program": "dft", "known_error": "In our tests its isomer shifts missed 11 measured ones by 0.06 mm/s on average, of a range of 1.9."}, "notes": ["The parameters are for atoms at rest. Velocities are for the γ ray of 89.4 keV. The coupling is eQVzz, for the excited level's tabulated quadrupole moment Q of +231 mb (Stone, IAEA, INDC(NDS)-0833, 2021).", "The isomer shift is against Ru metal, from the density at the nucleus by a straight line that is fitted to the measured shifts of 11 sites. Four of those are complex ions, which we calculated in salts of our own choice. We haven't compared this nucleus's calculated couplings with measured ones.", "Spin–orbit coupling is left out, which can move the gradients at and beside Ta. In our tests it moved some heavy elements' by next to nothing, and Bi's in Bi₂Se₃ by over half."], "structure": {"cell": {"a": 6.477, "b": 9.064, "c": 4.553}, "sites": [["Ta", "4c", 0, 0.1224, 0.25], ["Ta", "8g", 0.2462, 0.3754, 0.25], ["Ru", "4c", 0, 0.6254, 0.25]], "relaxed_in": "r²SCAN", "starting_structure": "a calculated one from the Alexandria database"}, "values": {"sites": {"Ru": {"isomer_shift_mm_per_s": 0.02, "quadrupole_coupling_mm_per_s": -0.35, "Vzz_1e21_V_per_m2": -4.51, "asymmetry": 0.08, "Vzz_axis": "along a"}}}, "ground_state": {"method": "r²SCAN", "program": "dft", "energy_above_hull_meV_per_atom": 38, "magnetic_order": "none"}, "notes_on_the_results": {"notes": ["By Löwdin's projections, Ru's d orbitals hold 7.26 electrons, and dxy + dx²−y² − (dxz + dyz)/2 − dz² is −0.02, with z along the axis of Vzz. These counts move charge from anions to cations, so they compare only between sites with like neighbours, and to about 0.03 electron. A positive imbalance makes Vzz more positive, but uneven p orbitals, which aren't counted, often outweigh it.", "The remaining notes are on the crystal's structure and ground state.", "The crystal lies 38 meV per atom above another structure of this formula, one from Alexandria in space group P4/mmm."]}, "run_times": {"this_property": ["r²SCAN single point with electric field gradients, 2 runs (8 atoms): 11 s (1,400 k-points) and 17 s (3,042 k-points) on 16 vCPUs (Intel Xeon).", "r²SCAN single point (8 atoms, 672 k-points): 44 s on 4 vCPUs (Intel Xeon).", "Together these used 10 vCPU-minutes."]}}